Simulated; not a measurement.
{"formula": "La21Mn8C12Bi7", "space_group": "Fm-3m", "property": "altermagnetism and spin splitting", "method": {"name": "r²SCAN", "program": "dft", "known_error": "Its classing of a given order agreed with a second analysis for all 137 antiferromagnets in our tests, so it is as sure as the calculated order and structure."}, "notes": ["These values belong to the calculated collinear order, which may well not be the real one, and another order would have others.", "In the calculated order, spins are opposed in half of the Mn–Mn pairs at 2.66 Å. The real crystal's pattern can be another.", "The values leave out spin–orbit coupling.", "The remaining notes are on the crystal's structure and ground state.", "r²SCAN can give a metal moments that are too large, or that the real one lacks, and can choose the wrong order."], "caution": "The crystal's structure or ground state is in some doubt; see the notes after the results.", "values": {"is_altermagnet": false, "largest_spin_moment_within_a_sphere_μB": 2.56, "best_other_order_less_best_altermagnet_meV_per_magnetic_atom": -39}, "structure": {"cell": {"a": 16.755}, "sites": [["La", "4a", 0, 0, 0], ["La", "32f", 0.1383, 0.1383, 0.1383], ["La", "48i", 0.5, 0.1713, 0.1713], ["Mn", "32f", 0.306, 0.306, 0.306], ["C", "48g", 0.1046, 0.25, 0.25], ["Bi", "4b", 0.5, 0.5, 0.5], ["Bi", "24e", 0.2066, 0, 0]], "relaxed_in": "r²SCAN", "starting_structure": "a measured one from the Crystallography Open Database"}, "ground_state": {"method": "r²SCAN", "program": "dft", "energy_above_hull_meV_per_atom": 0, "magnetic_order": "antiferromagnetic"}, "notes_on_the_results": {"notes": ["It isn't an altermagnet, since an inversion takes one spin's atoms to the other's, which makes the two spins' bands the same at every k-point. Of the orders that were searched, the best altermagnet lies 39 meV per Mn higher. That compares the best order of each sort on the structure and k-points of the search's rougher runs, and so leaves out what each gains by relaxing.", "The remaining notes are on the crystal's structure and ground state.", "In its magnetic order, a distortion shifts atoms by up to 0.09 Å, which is averaged out in the structure that is given."]}}